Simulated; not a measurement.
{"title": "A matched pair for the selective deposition of Mo: MoCl₅, with PhPO₃H₂ as the inhibitor, on W(110) and on SiO₂", "precursor": "MoCl₅ [molybdenum pentachloride]", "inhibitor": "PhPO₃H₂ [phenylphosphonic acid]", "series": ["Selective deposition: MoCl₅ [molybdenum pentachloride], after each inhibitor, on two surfaces. The first is bare W(110), and the second is amorphous SiO₂ with 4.1 OH per nm²"], "method": "Plane-wave PAW DFT, on periodic slabs. Learned potentials quenched any glass and proposed the poses and paths, and r²SCAN+rVV10 refined the lowest, so it gives the structures, bond lengths and charges. The other functionals' energies are single points on those structures, with hybrids only where the slab has a gap. A lower pose or path may exist, and only a few sorts of first reaction were searched. On a layer those were up to three sorts at what is left of the surface, and one attack on the inhibitor.", "known_errors": "Such calculations failed our test of whether they predict a measured selectivity. A kinetic rule, which we fixed beforehand, turned their energies into a call of growth on one surface, on the other, or with no selectivity. It was right for 22 of 50 published cases (44%), where always saying “no selectivity” is right for 25. Of the 25 selective cases it got 6 and had 3 backwards, and it called 9 of the other 25 selective. Where all the functionals agreed it was right for 19 of 38. On 24 further cases it got 11, as does that same guess. This tests the slabs, the energies and that rule together, and says nothing of any one energy's accuracy. The simpler comparisons of rates that are given here weren't tested themselves, and neither they nor the methods' agreement should be read as a forecast of whether or where a film grows. Each surface is one small, ideal patch, which is taken to stay as it is. A rate is that of the most reactive site that was found, however scarce, so a face with few such sites can seem as reactive as one with many. Steps, grain boundaries, dirt, later reactions, the precursor's decomposition in the gas and the growth of nuclei are left out, so a ratio of first steps' rates isn't a film's selectivity. This method's transition states missed our check against measurements: r²SCAN+rVV10 put 18 of 19, mostly of small molecules on silicon and metals, lower against the gas than experiments do, and was off by 0.38 eV on average (76% of their mean size, or 3.7 decades in a rate at 250 °C), and rev-vdW-DF2 by 0.30 eV (59%). A second check judged r²SCAN+rVV10's mean errors by pass marks that we fixed beforehand. Its measurements are mostly of small molecules, and its desorptions mostly of weakly bound ones, near 200 K. The 55 free-energy barriers to desorption from metals were 22% off, mostly too high, which passes, but is no better than guessing one value for all (rev-vdW-DF2 was 30% off, mostly too low, and misses). Without Au and Ag r²SCAN+rVV10's error is 32%, which would miss. The 31 on bare oxides and graphite were 18% off, which passes (rev-vdW-DF2 was 29% off, and misses). The 20 prefactors of desorption were 1.5 decades off, mostly too high, which only just passes, but is no better than guessing one value for all. The 16 free-energy barriers to a first reaction on metals were 26% off, mostly too low, which misses (rev-vdW-DF2 was 26% off, mostly too low, and misses). The 14 free-energy barriers to a layer's decomposition on metals were 51% off, mostly too high, which misses, and is no better than guessing one value for all (rev-vdW-DF2 was 50% off, and misses). The worst was four times too high, in a perfect layer that left its fragments no free site, and 3 more layers gave no value. The 10 chances that a precursor reacts at a collision were 4.2 decades off, too high in 8, which misses, and is no better than guessing one value for all (rev-vdW-DF2 was 4.0 decades off, too high in 8, and misses). About half of those references are our estimates from the dose that saturates a face, whereas the calculation is for its best site. The 12 chances that H₂ or CH₄ reacts at a collision with a metal were 1.6 decades off, too high in 12, which passes (rev-vdW-DF2 was 1.0 decades off, too high in 10, and passes). The 43 full layers' densities were 27% off, which misses. On metals the outcome was right for 42 of 43 molecules that react on heating, and 18 of 27 that leave whole, which misses. Another 5 of its slowest cases hadn't ended. No rate was checked for a precursor of Mo, Ru or Hf, on a native oxide, or for any precursor on a layer. The SiO₂ slab isn't in its lowest form. The values here count from the slab as it was prepared, unless they say otherwise.", "definitions": "Energies are electronic ones, in eV, with no zero-point term. A binding energy, a top and a reaction energy count from the surface and the molecule apart, and are negative where they lie lower. A reaction's top is its highest saddle, or what stands in for one, and its products may lie higher still. Its barrier is that top above the whole molecule's bound state, as it's given. No barrier was searched between that state and the gas or a path's start, so the desorption barrier is taken as the binding's size. A reaction's values are those of the site where its path was followed, and its product may lie lower at another. A table of the fastest reaction's rates takes each method's own fastest at each temperature. But on a layer each reaction's way in from the gas was followed too, and gives the top where it's the harder step. A layer's loss counts from the intact layer, with any co-reactant apart. It's that of one of the better-held molecules, so a weaker one may go sooner, and the last ones later. A method that has no value for it is given r²SCAN+rVV10's in the fates. Those and the uptakes are a freshly dosed layer's, before any co-reactant. A star marks what is bound to the surface, and ·H a molecule or ligand that has taken up a hydrogen.", "rates": {"about": "Rates are by transition-state theory, from each named method's energies on r²SCAN+rVV10's structures, with a value for each temperature. The spread is the range of the methods' logarithms. rev-vdW-DF2 and optB88-vdW are close kin, so their agreement shows little. Gases are ideal, with their translation, rigid rotation, symmetry number and spin. Calculated vibrations are r²SCAN+rVV10's harmonic ones, of the whole molecule and of the surface's light atoms that it engages. A small imaginary one counts as real, and any under 50 cm⁻¹ is raised to that. Vibrations from the clean face are r²SCAN+rVV10's harmonic ones for the same sort of state without the inhibitor, so they leave out any entropy that crowding takes. Estimated vibrations come from a rule of ours, which turns a gas's rigid motions into soft vibrations and is fitted to calculated ones, so their prefactors are only typical ones. On 919 calculated states, most of them outside that fit, it misses the free energy's thermal part by 12% on average (about 13-fold in a rate at 280 °C), and by far more with bulky ligands, so it's shifted to match a like calculated state where there is one. Every site is taken to cover 0.2 nm², to match the calculated one, to ignore its neighbours and to trap each molecule that strikes it while it's empty. Desorption follows from that by detailed balance. “At once” marks a constant over kT/h, about 10¹³ s⁻¹, where this theory fails and no spread is given. A reaction's rate is how fast an unreacted site is converted for good, if that were its only reaction. A product can fall back until its by-product leaves, or until a further step uses it up, which is assumed to take a second. Only the time that a site spends unreacted is counted, so a rate can exceed that step's. A layer's group that leaves as a molecule counts as lost only once it's in the gas. An H atom that splits off an arriving molecule on a metal is assumed not to return. The rate includes the wait for a molecule, so it can't exceed the collisions, and methods that all reach that limit may still differ on the barrier. Tunnelling, other conformers and a weakly bound molecule's free gliding are left out, so the spread isn't the whole error. These are single steps on an ideal face, and not rates of growth.", "celsius": [250, 400, 550], "pressures_Pa": {"precursor": 10, "inhibitor": 100}}, "surfaces": {"W(110)": {"is": "bare W(110)", "work_function_eV": {"r²SCAN+rVV10": 4.99}}, "SiO₂": {"is": "amorphous SiO₂ with 4.1 OH per nm²", "note": "This is one patch of 1.5 nm² of one glass, whose sites differ from each other and from other patches'. It has strained small rings, and hollows about 5 Å deep.", "slab's_band_edges_from_the_vacuum_eV": {"r²SCAN+rVV10": {"highest_filled": -8.15, "lowest_empty": -1.93}, "HSE06-D3(BJ)": {"highest_filled": -9.09, "lowest_empty": -1.75}}}}, "precursor_on_the_clean_surfaces": {"W(110)": {"cell": "1.13 nm², 64 atoms before the gas, 3×3 k-points and 510 eV", "doubts": ["Some of these results are doubtful; see the notes after them."], "whole_molecule": {"held_by": "4 bonds between its Mo and the face's W and 6 bonds between its Cl and the face's W", "shortest_distances_Å": {"its Mo to the face's W": 2.74, "its Cl to the face's W": 2.42}, "its_most_stretched_bond": "Mo–Cl, by 18%", "bader_charge_of_the_bound_molecule_e": -1.73, "binding_energy_eV": {"r²SCAN+rVV10": -6.79, "rev-vdW-DF2": -6.19, "optB88-vdW": -6.05, "spread": "0.74 eV (11%)"}, "vibrations": "calculated", "desorption": {"log10_prefactor_per_second_at_400_C": 18.0, "log10_rate_constant_per_second": {"r²SCAN+rVV10": [-46.1, -31.8, -22.7], "rev-vdW-DF2": [-40.3, -27.3, -19.1], "optB88-vdW": [-39.0, -26.3, -18.2], "spread": [7.1, 5.5, 4.5]}}}, "fastest_reaction_by_r²SCAN+rVV10_at_400_C": {"equation": "MoCl₅ → MoCl₄* + Cl*", "doubts": ["Some of these results are doubtful; see the notes after them."], "sort": "scission of its Mo–Cl bond", "lengths_at_its_top_Å": {"Mo–Cl, parting": 2.69}, "bader_charge_of_the_gas's_atoms_at_its_end_e": -1.92, "vibrations": "calculated", "log10_prefactor_per_second_at_400_C": 12.5, "notes_on_the_results": {"doubts": ["By r²SCAN+rVV10 at 400 °C its product mostly falls back, so its rate rests on the assumed further step, and would be higher if that is quicker, as when its parts move apart on the metal or one of them desorbs."]}}, "notes_on_the_results": {"doubts": ["The search for poses also met a reacted state (MoCl₅ → MoCl₃* + Cl* + Cl*) at about -7.4 eV in r²SCAN+rVV10, below the bound molecule and every product on the surface that is given. No path to it is given, so the molecule may be held more firmly than these values and rates suggest."]}}, "SiO₂": {"cell": "1.45 nm², 101 atoms before the gas, 1×1 k-points and 540 eV", "whole_molecule": {"held_by": "1 bond between its Mo and the face's O and 1 hydrogen bond between its Cl and the face's H", "shortest_distances_Å": {"its Mo to the face's O": 2.28, "its Cl to the face's H": 2.11}, "bader_charge_of_the_bound_molecule_e": -0.04, "binding_energy_eV": {"r²SCAN+rVV10": -1.08, "rev-vdW-DF2": -0.9, "optB88-vdW": -1.18, "HSE06-D3(BJ)": -1.15, "spread": "0.28 eV (26%)"}, "vibrations": "calculated", "desorption": {"log10_prefactor_per_second_at_400_C": 17.6, "log10_rate_constant_per_second": {"r²SCAN+rVV10": [8.3, 10.4, 11.7], "rev-vdW-DF2": [10.0, 11.7, 12.8], "optB88-vdW": [7.4, 9.7, 11.1], "HSE06-D3(BJ)": [7.6, 9.9, 11.3], "spread": [2.6, 2.0, 1.7]}}}, "fastest_reaction_by_r²SCAN+rVV10_at_400_C": {"equation": "O–H* + MoCl₅ → O–MoCl₄* + HCl", "doubts": ["Some of these results are doubtful; see the notes after them."], "sort": "exchange of its Cl with the face's O–H", "lengths_at_its_top_Å": {"O–H, parting": 1.83, "H–Cl, forming": 1.31, "Mo–O, forming": 1.96}, "reaction_energy_with_the_by_product_in_the_gas_eV": {"r²SCAN+rVV10": -0.2, "rev-vdW-DF2": -0.15, "optB88-vdW": -0.4, "HSE06-D3(BJ)": -0.35, "spread": "0.25 eV (125%)"}, "the_same_with_the_product_settled_to_a_lower_form_which_the_rates_do_not_use_eV": {"r²SCAN+rVV10": -0.67, "rev-vdW-DF2": -0.5, "optB88-vdW": -0.65, "HSE06-D3(BJ)": -0.72, "spread": "0.22 eV (33%)"}, "desorption_barrier_of_the_by_product_eV": {"r²SCAN+rVV10": 0.34, "rev-vdW-DF2": 0.31, "optB88-vdW": 0.4, "HSE06-D3(BJ)": 0.37, "spread": "0.09 eV (26%)"}, "vibrations": "calculated", "log10_prefactor_per_second_at_400_C": 13.3, "notes_on_the_results": {"doubts": ["Another proposed path, which might be lower, came to nothing in DFT."]}}, "other_reactions": [{"equation": "MoCl₅ → MoCl₄* + Cl*", "no_result": "DFT followed it, but its top, its product or its rate was unsound, so its values are left out. As calculated it wasn't clearly faster than those that are given, though it might be."}]}}, "inhibitor_on_the_clean_surfaces": {"W(110)": {"cell": "1.13 nm², 64 atoms before the gas, 3×3 k-points and 540 eV", "whole_molecule": {"held_by": "10 bonds between its C and the face's W and 1 bond between its O and the face's W", "shortest_distances_Å": {"its C to the face's W": 2.17, "its O to the face's W": 2.11}, "its_most_stretched_bond": "C–C, by 7%", "bader_charge_of_the_bound_molecule_e": -1.47, "binding_energy_eV": {"r²SCAN+rVV10": -4.45, "rev-vdW-DF2": -3.86, "optB88-vdW": -3.56, "spread": "0.89 eV (20%)"}, "vibrations": "calculated", "desorption": {"log10_prefactor_per_second_at_400_C": 20.0, "log10_rate_constant_per_second": {"r²SCAN+rVV10": [-23.3, -13.6, -7.5], "rev-vdW-DF2": [-17.6, -9.2, -3.9], "optB88-vdW": [-14.7, -6.9, -2.0], "spread": [8.6, 6.7, 5.5]}}}, "fastest_reaction_by_r²SCAN+rVV10_at_400_C": {"equation": "PhPO₃H₂ → C₆H₆O₃P* + H*, by O–H scission", "doubts": ["Some of these results are doubtful; see the notes after them."], "sort": "scission of its O–H bond", "lengths_at_its_top_Å": {"O–H, parting": 1.16}, "bader_charge_of_the_gas's_atoms_at_its_end_e": -2.5, "reaction_energy_eV": {"r²SCAN+rVV10": -6.34, "rev-vdW-DF2": -5.6, "optB88-vdW": -5.31, "spread": "1.03 eV (16%)"}, "vibrations": "calculated", "log10_prefactor_per_second_at_400_C": 12.9, "notes_on_the_results": {"doubts": ["Its reaction energy is that of a lower form of the product, to which no way was calculated."]}}, "other_reactions": [{"equation": "PhPO₃H₂ → C₆H₆O₃P* + H*, by C–H scission", "r²SCAN+rVV10": {"reaction_energy_eV": -4.58}}]}, "SiO₂": {"cell": "1.45 nm², 101 atoms before the gas, 1×1 k-points and 540 eV", "whole_molecule": {"held_by": "2 hydrogen bonds between its O and the face's H and 1 hydrogen bond between its H and the face's O", "shortest_distances_Å": {"its O to the face's H": 1.65, "its H to the face's O": 1.83}, "bader_charge_of_the_bound_molecule_e": 0.06, "binding_energy_eV": {"r²SCAN+rVV10": -1.68, "rev-vdW-DF2": -1.58, "optB88-vdW": -1.89, "HSE06-D3(BJ)": -1.85, "ωB97M-V": -1.7, "spread": "0.31 eV (18%)"}, "vibrations": "calculated", "desorption": {"log10_prefactor_per_second_at_400_C": 19.7, "log10_rate_constant_per_second": {"r²SCAN+rVV10": [4.5, 7.9, 10.0], "rev-vdW-DF2": [5.5, 8.7, 10.7], "optB88-vdW": [2.5, 6.3, 8.7], "HSE06-D3(BJ)": [2.9, 6.6, 9.0], "ωB97M-V": [4.3, 7.8, 9.9], "spread": [3.0, 2.4, 2.0]}}}, "fastest_reaction_by_r²SCAN+rVV10_at_400_C": {"equation": "OH* + PhPO₃H₂ → C₆H₆O₃P* + H₂O", "sort": "condensation of its O–H with the face's O–H group", "lengths_at_its_top_Å": {"O–H, parting": 1.24, "Si–O, parting": 1.81, "H–O, forming": 1.17, "Si–O, forming": 1.78}, "reaction_energy_with_the_by_product_in_the_gas_eV": {"r²SCAN+rVV10": -0.62, "rev-vdW-DF2": -0.54, "optB88-vdW": -0.76, "HSE06-D3(BJ)": -0.76, "ωB97M-V": -0.68, "spread": "0.22 eV (35%)"}, "desorption_barrier_of_the_by_product_eV": {"r²SCAN+rVV10": 0.7, "rev-vdW-DF2": 0.63, "optB88-vdW": 0.66, "HSE06-D3(BJ)": 0.65, "ωB97M-V": 0.66, "spread": "0.07 eV (10%)"}, "vibrations": "calculated", "log10_prefactor_per_second_at_400_C": 12.4}, "other_reactions": [{"equation": "PhPO₃H₂ → C₆H₆O₃P* + H*, by O–H scission, opening one of the face's Si–O bonds", "doubts": ["Some of these results are doubtful; see the notes after them."], "r²SCAN+rVV10": {"reaction_energy_eV": -1.33}, "notes_on_the_results": {"doubts": ["At 400 °C its product mostly falls back.", "Its reaction energy is that of a lower form of the product, to which no way was calculated."]}}]}}, "inhibitor_layers": {"W(110)": {"form": "a layer of PC₆H₆O₃ from PhPO₃H₂, held by C–W and O–W bonds (PhPO₃H₂ → PC₆H₆O₃* + ½ H₂)", "molecules_in_the_cell": 3, "molecules_per_nm2": 2.0, "height_Å": 4.6, "bonds_to_the_face": {"O–W": {"for_each_molecule": 2.0, "mean_Å": 2.12}, "P–W": {"for_each_molecule": 1.0, "mean_Å": 3.07}, "C–W": {"for_each_molecule": 9.7, "mean_Å": 2.43}}, "share_of_the_face_hidden_from_above": 0.9, "widest_opening_from_above_Å": 2.0, "widest_opening_with_one_missing_Å": 6.1, "energy_of_adding_the_first_eV": {"r²SCAN+rVV10": -5.32, "rev-vdW-DF2": -4.81, "optB88-vdW": -4.61, "spread": "0.71 eV (13%)"}}, "SiO₂": {"form": "a layer of PC₆H₆O₃ from PhPO₃H₂, held by O–Si bonds, in place of some of the face's OH (PhPO₃H₂ + OH* → PC₆H₆O₃* + H₂O)", "molecules_in_the_cell": 5, "molecules_per_nm2": 3.4, "height_Å": 4.3, "bonds_to_the_face": {"O–Si": {"for_each_molecule": 1.0, "mean_Å": 1.62}}, "hydrogen_bonds": {"the face's O–H to its O": {"for_each_molecule": 0.2, "mean_Å": 1.66}}, "share_of_the_face_hidden_from_above": 0.96, "widest_opening_with_one_missing_Å": 2.3, "face's_protons_left_in_the_cell": {"O–H": 1}, "energy_of_adding_the_first_eV": {"r²SCAN+rVV10": -0.96, "rev-vdW-DF2": -0.91, "optB88-vdW": -1.02, "HSE06-D3(BJ)": -1.08, "ωB97M-V": -0.93, "spread": "0.17 eV (18%)"}, "loss_by_heat": {"equation": "C₆H₆O₃P* + H* → PhPO₃H₂", "doubts": ["Some of these results are doubtful; see the notes after them."], "vibrations": "estimated", "notes_on_the_results": {"doubts": ["Its saddle is very loose, or another motion's.", "The layer is crowded, in that its weakest molecule gains 0.4 eV less than a lone one in r²SCAN+rVV10. Any one molecule's loss can relieve that, so a fast loss may only thin the layer."]}}}}, "precursor_on_a_full_layer": {"W(110)": {"cell": "1.48 nm², with 132 atoms in the slab and its layer, 2×2 k-points and a cutoff of 540 eV", "doubts": ["Some of these results are doubtful; see the notes after them."], "whole_molecule": {"held_by": "the charge that it has traded with the surface, with hydrogen bonding of its Cl to an inhibitor's H", "shortest_distances_Å": {"its Cl to an inhibitor's H": 2.06}, "height_of_its_Mo_above_the_undisturbed_layer's_highest_heavy_atom_Å": 1.6, "bader_charge_of_the_bound_molecule_e": -0.79, "binding_energy_eV": {"r²SCAN+rVV10": -2.75, "rev-vdW-DF2": -2.24, "optB88-vdW": -2.49, "spread": "0.51 eV (19%)"}, "vibrations": "estimated", "desorption": {"log10_prefactor_per_second_at_400_C": 16.8, "log10_rate_constant_per_second": {"r²SCAN+rVV10": [-8.3, -2.7, 0.9], "rev-vdW-DF2": [-3.4, 1.2, 4.0], "optB88-vdW": [-5.8, -0.7, 2.5], "spread": [4.9, 3.9, 3.1]}}}, "fastest_reaction_by_r²SCAN+rVV10_at_400_C": {"equation": "[C₆H₅O₃P]H* + MoCl₅ → [C₆H₅O₃P]MoCl₄* + HCl, where the inhibitor's group is in square brackets", "sort": "an attack at the inhibitor's own O–H", "lengths_at_its_top_Å": {"O–H, parting": 1.32, "H–Cl, forming": 1.47, "Mo–O, forming": 2.22}, "reaction_energy_with_the_by_product_in_the_gas_eV": {"r²SCAN+rVV10": -1.8, "rev-vdW-DF2": -1.38, "optB88-vdW": -1.59, "spread": "0.42 eV (23%)"}, "desorption_barrier_of_the_by_product_eV": {"r²SCAN+rVV10": 0.43, "rev-vdW-DF2": 0.34, "optB88-vdW": 0.39, "spread": "0.09 eV (21%)"}, "vibrations": "estimated", "log10_prefactor_per_second_at_400_C": 11.4}, "notes_on_the_results": {"doubts": ["The bound precursor is partly or wholly an ion, with no bond to the face or the layer. Such ions repel, so this binding holds only for about one to a cell, and doesn't show that they would fill the sites. No hybrid checked that transfer of charge, which semilocal functionals tend to overstate."]}}, "SiO₂": {"cell": "1.45 nm², with 171 atoms in the slab and its layer, 1×1 k-points and a cutoff of 540 eV", "not_searched": ["The clean face's reaction MoCl₅ → MoCl₄* + Cl* wasn't searched here."], "whole_molecule": {"held_by": "no bond or hydrogen bond, going by distances", "shortest_distances_Å": {"its Cl to an inhibitor's H": 2.69}, "height_of_its_Mo_above_the_undisturbed_layer's_highest_heavy_atom_Å": 0.9, "bader_charge_of_the_bound_molecule_e": -0.04, "binding_energy_eV": {"r²SCAN+rVV10": -0.63, "rev-vdW-DF2": -0.54, "optB88-vdW": -0.8, "HSE06-D3(BJ)": -0.76, "spread": "0.26 eV (41%)"}, "vibrations": "estimated", "desorption": {"log10_prefactor_per_second_at_400_C": 16.5, "log10_rate_constant_per_second": {"r²SCAN+rVV10": [11.9, 12.9, "at once"], "rev-vdW-DF2": [12.7, "at once", "at once"], "optB88-vdW": [10.2, 11.6, 12.5], "HSE06-D3(BJ)": [10.6, 11.9, 12.8], "spread": [2.5, null, null]}}}}}, "precursor_on_a_layer_with_one_molecule_missing": {"W(110)": {"cell": "1.48 nm², with 116 atoms in the slab and its layer, 2×2 k-points and a cutoff of 540 eV", "not_searched": ["No further reaction was searched, since in the learned potential the precursor reacts freely with the face itself."], "whole_molecule": {"held_by": "bonding of its Mo to the face's W and bonding of its Cl to the face's W", "shortest_distances_Å": {"its Cl to the face's W": 2.42, "its Mo to the face's W": 2.65}, "height_of_its_Mo_above_the_undisturbed_layer's_highest_heavy_atom_Å": -2.0, "bader_charge_of_the_bound_molecule_e": -1.76, "binding_energy_eV": {"r²SCAN+rVV10": -6.79, "rev-vdW-DF2": -6.13, "optB88-vdW": -6.06, "spread": "0.73 eV (11%)"}, "vibrations": "estimated", "desorption": {"log10_prefactor_per_second_at_400_C": 18.7, "log10_rate_constant_per_second": {"r²SCAN+rVV10": [-46.0, -31.5, -22.4], "rev-vdW-DF2": [-39.6, -26.6, -18.4], "optB88-vdW": [-38.9, -26.1, -17.9], "spread": [7.1, 5.4, 4.5]}}}, "fastest_reaction_by_r²SCAN+rVV10_at_400_C": {"doubts": ["Some of these results are doubtful; see the notes after them."], "sort": "scission of its Mo–Cl bond", "lengths_at_its_top_Å": {"Mo–Cl, parting": 3.15}, "reaction_energy_eV": {"r²SCAN+rVV10": -6.99, "rev-vdW-DF2": -6.47, "optB88-vdW": -6.36, "spread": "0.63 eV (9%)"}, "vibrations": "from the clean face and estimated", "log10_prefactor_per_second_at_400_C": 13.2, "notes_on_the_results": {"doubts": ["A constrained structure stands in for its transition state, so its rate is rough. By r²SCAN+rVV10 at 400 °C its product mostly falls back, so its rate rests on the assumed further step, and would be higher if that is quicker, as when its parts move apart on the metal or one of them desorbs.", "Its top is a structure with its reacting bonds held near the proposed lengths, since DFT's own scan from there met no smooth crest (a tenth of such scans rose by over 0.2 eV and then fell).", "Other bonds changed too, or an inhibitor was pushed up, and the energies include that."]}}}, "SiO₂": {"cell": "1.45 nm², with 157 atoms in the slab and its layer, 1×1 k-points and a cutoff of 540 eV", "not_searched": ["The clean face's reaction MoCl₅ → MoCl₄* + Cl* wasn't searched here."], "whole_molecule": {"held_by": "bonding of its Mo to an inhibitor's O and hydrogen bonding of its Cl to the face's H", "shortest_distances_Å": {"its Cl to the face's H": 2.47, "its Mo to an inhibitor's O": 2.06}, "height_of_its_Mo_above_the_undisturbed_layer's_highest_heavy_atom_Å": -1.1, "bader_charge_of_the_bound_molecule_e": -0.15, "binding_energy_eV": {"r²SCAN+rVV10": -1.8, "rev-vdW-DF2": -1.55, "optB88-vdW": -1.89, "HSE06-D3(BJ)": -1.92, "spread": "0.37 eV (21%)"}, "vibrations": "estimated", "desorption": {"log10_prefactor_per_second_at_400_C": 17.6, "log10_rate_constant_per_second": {"r²SCAN+rVV10": [0.3, 4.2, 6.6], "rev-vdW-DF2": [2.8, 6.1, 8.2], "optB88-vdW": [-0.5, 3.5, 6.1], "HSE06-D3(BJ)": [-0.8, 3.3, 5.9], "spread": [3.6, 2.8, 2.3]}}}}}, "comparison": {"about": "These are calculated steps on ideal slabs, and no forecast of whether or where a film grows, even where the methods agree. A rule that we built on such steps called 22 of 50 published cases of selective deposition rightly (44%), where always saying “no selectivity” gets 25. What follows comes from the same states as the rates above. The precursor's uptake is how often an empty site gains it for at least a second. Where the bound molecule stays that long, every collision is assumed to count, less any that a calculated saddle before that state turns back. Otherwise it's the collisions times the chance of its likeliest reaction that leaves its central atom there. It has a range where a product can fall back or carry that atom off, or where the whole molecule, if it ignored its neighbours, would fill most sites but leaves within a second, as the further step that uses that state up takes a second or no time. Where r²SCAN+rVV10 has a by-product leave within that second, its calculated exit is the further step, and gives no range. By our own criterion the inhibitor stays where a lone molecule takes the layer's form within 100 s at 100 Pa, and then can't return to the gas within a second. A form that loses an H to a metal, or an acidic one to a bare metallic nitride's N or a metal's adsorbed O (whose hop to the metal is assumed), stays instead unless it's over 0.2 eV uphill in free energy, with that H adsorbed or gone as H₂ at 0.1 Pa, and always where we lack the H's energy. The layer is then taken to be complete, unless heat removes one of its molecules, or takes one over the top of a scission on a metal (other than a β hydrogen's), within a second, which may only thin it, and the precursor then has no rate. Nor has it where a form that wouldn't last crosses such a top, or loses one of two fragments other than H, sooner than it returns to the gas. Otherwise, where no form stays the surface is taken to be clean, though a few molecules may still break there, and where only another form does, whose layer wasn't calculated, the precursor has no rate. A layer is full by our own cut-off on what a further molecule gains, and a missing molecule's site is as it was before the inhibitor came. Further bonds, cross-links and reactions of a molecule's leftover ligands are left out, and only a few sorts of loss were searched. A form that has given off a by-product is assumed not to return, though on a hydroxylated oxide it might, by taking a neighbouring OH's proton.", "the_inhibitor's_fate": {"W(110)": {"note": "These leave out its decomposition, which has no calculated rate.", "r²SCAN+rVV10": ["stays unless it decomposes", "stays unless it decomposes", "stays unless it decomposes"], "rev-vdW-DF2": ["stays unless it decomposes", "stays unless it decomposes", "stays unless it decomposes"], "optB88-vdW": ["stays unless it decomposes", "stays unless it decomposes", "stays unless it decomposes"]}, "SiO₂": {"r²SCAN+rVV10": ["stays", "stays", "stays unless it decomposes"], "rev-vdW-DF2": ["stays", "stays unless it decomposes", "thins or decomposes"], "optB88-vdW": ["stays", "stays unless it decomposes", "stays unless it decomposes"], "HSE06-D3(BJ)": ["stays", "stays", "stays unless it decomposes"], "ωB97M-V": ["stays", "stays", "stays unless it decomposes"]}}, "log10_of_the_precursor's_uptake_on_W(110)_over_that_on_SiO₂": {"without the inhibitor": {"r²SCAN+rVV10": [1.0, 1.8, 2.2], "rev-vdW-DF2": [2.0, 2.5, 2.8], "optB88-vdW": [0.0, 0.4, 1.0], "spread": [2.0, 2.1, 1.8]}}, "at_400_C": {"the inhibitor": "By r²SCAN+rVV10, on W(110) the inhibitor stays unless it decomposes, and on SiO₂ it stays. On W(110) one more molecule would still lower the free energy, by about 0.7 eV, so a real layer may be denser, and may block better. On W(110) no rate is given for the layer's loss by heat or H₂. On SiO₂ no rate is given for the layer's loss by H₂.", "without the inhibitor": "By r²SCAN+rVV10, on W(110) the precursor binds by 6.8 eV and stays, and is assumed to be taken up at every collision, which is an upper limit, as any barrier on its way in is left out. On SiO₂ the precursor is taken up by reacting (O–H* + MoCl₅ → O–MoCl₄* + HCl), at about 10^2 s⁻¹. On SiO₂ that reaction may have an easier way than the one that is given, so the rate may be too low. Its calculated uptake is at least tenfold faster on W(110) by r²SCAN+rVV10 and rev-vdW-DF2, but within tenfold on the two by optB88-vdW. It's over 1 s⁻¹ on both by all 3 methods."}}}